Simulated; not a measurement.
{"formula": "PbBrF", "space_group": "P4/nmm", "property": "a first look at the mean thermal expansion and, from orthorhombic up, each axis's", "method": {"name": "quasi-harmonic phonons in a learned potential, starting from the crystal as relaxed in r²SCAN", "program": "the learned potential PET-OMAD", "settings": {"potential": "PET-OMAD"}, "run_in": "PET-OMAD", "by_quantity": ["Grüneisen parameter: PET-OMAD, quasi-harmonic to first order, on a structure that the potential relaxed and DFT didn't, at 300 K", "heat capacity: PET-OMAD, quasi-harmonic to first order, at constant pressure, on a structure that the potential relaxed and DFT didn't, at 300 K", "linear thermal expansion: PET-OMAD, quasi-harmonic to first order, on a structure that the potential relaxed and DFT didn't, at 300 K; a mean over directions"], "in_general": "The potential, not DFT, relaxes the crystal, whose phonons are calculated with it pulled and pushed. Grüneisen's relation gives the expansion, at the volume of 0 K. A potential's phonons can change erratically with strain. Which axis expands most is often wrong. The potential gives the forces and stresses. Our own scripts relax the crystal and take its compliance and force constants by finite differences, phonopy interpolates those, and the scripts sum over the modes.", "caveats": ["In our test PET-OMAD ranked the axes rightly for only 11 of 22 crystals. It leaves out electrons, spins, defects, melting and other changes of phase, and any anharmonicity beyond the modes' shift with strain.", "This first-order formula was chosen here over the full quasi-harmonic one because it matched measured expansions better, and this crystal may have been among those compared."]}, "caution": "Some of these results are doubtful; see the notes after them.", "structure": {"origin_choice": 2, "cell": {"a": 4.177, "c": 7.746}, "sites": [["Pb", "2c", 0.25, 0.25, 0.1886], ["Br", "2c", 0.25, 0.25, 0.6535], ["F", "2a", 0.75, 0.25, 0]], "relaxed_in": "r²SCAN", "starting_structure": "a measured one from the Crystallography Open Database"}, "values": {"mean_linear_thermal_expansion_at_300_K_by_a_learned_potential_in_10⁻⁶/K": 35.8, "mean_linear_thermal_expansion_from_300_to_1000_K_by_a_learned_potential_in_10⁻⁶/K": null, "mean_Grüneisen_parameter_at_300_K_by_a_learned_potential": 2.23, "thermal_pressure_coefficient_at_300_K_by_a_learned_potential_in_MPa/K": 4.08, "Reuss_bulk_modulus_at_300_K_by_a_learned_potential_in_GPa": null, "heat_capacity_at_constant_pressure_at_300_K_by_a_learned_potential_in_J/(K·mol_of_atoms)": 25.9, "thermal_expansion_along_a_at_300_K_by_a_learned_potential_in_10⁻⁶/K": 36.0, "thermal_expansion_along_b_at_300_K_by_a_learned_potential_in_10⁻⁶/K": 36.0, "thermal_expansion_along_c_at_300_K_by_a_learned_potential_in_10⁻⁶/K": 35.4}, "notes_on_the_results": {"notes": ["Thermal expansion, quasi-harmonic to first order, in the learned potential PET-OMAD, which learned PBEsol. The potential itself relaxed the crystal, to 21.72 Å³ per atom, and every value here is for that structure, which DFT didn't relax. The phonons are on a dense mesh, with the crystal pulled and pushed a little. The axes are those of its cell in P4/nmm, with a = 4.15 and c = 7.57 Å. The values along them are very unsure: the length of our pulls alone can part two equivalent directions by 10 × 10⁻⁶/K, as it did when hcp Zr was treated as orthorhombic. In our test PET-OMAD ranked the axes rightly for only 11 of 22 crystals. It leaves out electrons, spins, defects, melting and other changes of phase, and any anharmonicity beyond the modes' shift with strain.", "At 300 K the mean linear coefficient is 35.8 × 10⁻⁶/K: 36.0 across c and 35.4 along c. The mean coefficient is 31.4 at 100 K, 35.0 at 200 K, 36.1 at 400 K and 36.2 at 500 K. By 700 K its length along an axis has changed by over 1.7%, beyond which this first-order theory isn't trusted. At face value, and if the crystal stays solid, it gives an average of 36.3 from 300 to 1000 K, which isn't counted as a result. The modes and the stiffness are kept as at 0 K, so a real crystal's coefficient usually rises further when hot.", "At 300 K the coefficient is the mean Grüneisen parameter, 2.23, times the heat capacity, 1.84 J/(K cm³), over three times the bulk modulus, 38.0 GPa by Reuss's bound, all at the volume that zero-point motion gives at 0 K. The first two multiply to the thermal pressure coefficient, by which the pressure rises at fixed volume: 4.08 MPa/K.", "The lowest third of the modes, at 50 cm⁻¹ on average and with 69% of their kinetic energy on Pb, have a Grüneisen parameter of 3.25, and add 17.9 × 10⁻⁶/K to the mean coefficient. For the middle third (91 cm⁻¹, 67% on Br) those are 2.23 and 12.1, and for the highest (201 cm⁻¹, 95% on F) 1.12 and 5.7.", "If the cell were held, the thermal pressure would grow by 5.18 across c and 3.85 along c, in MPa/K. The compliances that turn that into strain, at the volume of 0 K, are S₁₁ + S₁₂ = 20.5, S₁₃ = −18.2 and S₃₃ = 58.1 per TPa.", "Zero-point motion changes the static crystal's volume by +0.67%, and warming to 300 K by a further +2.71%. The bulk modulus, 40.3 GPa in the static crystal, changes far more steeply with that than a crystal's usually does. So the 24.8 GPa that it comes to when warm isn't counted as a result, and the coefficients, which are divided by it, are less sure. The heat capacity at 300 K is 24.1 J/(K·mol of atoms) at constant volume, and 25.9 at constant pressure."], "on_the_method": {"caveats": ["The phonons are on a dense mesh, with the crystal pulled and pushed a little. The axes are those of its cell in P4/nmm, with a = 4.15 and c = 7.57 Å. The values along them are very unsure: the length of our pulls alone can part two equivalent directions by 10 × 10⁻⁶/K, as it did when hcp Zr was treated as orthorhombic."]}}, "run_times": {"this_calculation": ["The learned potential PET-OMAD, relaxation (6 atoms): 12 s on 4 vCPUs (AMD EPYC).", "The learned potential PET-OMAD, relaxation, and quasi-harmonic phonons in supercells (6-atom unit cell): 74 s on 4 vCPUs (AMD EPYC).", "Together these used 5.7 vCPU-minutes."]}}